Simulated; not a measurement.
{"formula": "Sr3Cu2IrO9", "space_group": "P-3m1", "property": "band gap", "method": {"name": "HSE06, without phonons or spin–orbit coupling", "program": "dft", "known_error": "In our tests on 44 magnetic insulators of 3d metals, HSE06 missed the measured gap, mostly an edge of absorption, by 0.7 eV on average, and was usually too wide."}, "notes": ["Whether the gap is direct is judged in the zone of the magnetic cell, which is twice as large as the crystal's primitive cell and folds its bands.", "HSE06 with spin–orbit coupling isn't set up here for magnets.", "Spin–orbit coupling, which is left out, may change this gap.", "The remaining notes are on the crystal's structure and ground state.", "Without a U, r²SCAN can turn an insulating oxide or halide with moments into a metal.", "The magnetic orders were compared without spin–orbit coupling, which is strong on Ir, and can change which is lowest.", "r²SCAN can give a metal moments that are too large, or that the real one lacks, and can choose the wrong order."], "caution": "Some of these results are doubtful; see the notes after them.", "structure": {"cell": {"a": 5.489, "c": 6.781}, "sites": [["Sr", "1a", 0, 0, 0], ["Sr", "2d", "1/3", "2/3", 0.3208], ["Cu", "2d", "1/3", "2/3", 0.8437], ["Ir", "1b", 0, 0, 0.5], ["O", "3e", 0.5, 0, 0], ["O", "6i", 0.165, 0.835, 0.6628]], "relaxed_in": "r²SCAN", "starting_structure": "a calculated one from the Alexandria database"}, "values": {"band_gap_eV": 1.39, "gap_type": "indirect, but nearly direct", "least_direct_gap_eV": 1.42, "band_gap_with_spin_orbit_eV": null}, "ground_state": {"method": "r²SCAN", "program": "dft", "energy_above_hull_meV_per_atom": 52, "band_gap_eV": 0.0, "band_gap_with_spin_orbit_eV": 0.0, "magnetic_order": "antiferromagnetic", "kind_of_order_is_decided_in_this_method": false}, "notes_on_the_results": {"notes": ["HSE06 can hold up moments and open a false gap in a compound of a 4d or 5d metal that is really a metal, as many ruthenates and molybdates are.", "The structure was relaxed as a metal's, since r²SCAN leaves it no gap.", "The remaining notes are on the crystal's structure and ground state.", "The magnetic order is undecided, since the lowest states are too close to rank with confidence."]}, "run_times": {"this_property": ["HSE06 single point with band energies (30 atoms, 50 k-points, bands at 5 k-points, spin-polarised): 69 s on 32 vCPUs (AMD EPYC)."]}}